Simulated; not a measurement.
{"material": "amorphous SiO₂/largely crystalline HfO₂ with an oxide layer of 50% P and 50% W", "family": "dipole layers between amorphous silica and largely crystalline hafnia", "design": {"dopant": "W", "codopant": "P", "share": 50}, "added_cations_1e14_per_cm2": {"P": 3.63, "W": 3.63}, "method": "Learned potentials made this structure. NEP89 quenched the two films, and PET-MAD relaxed them, and then, with every mass set to 25 u, melted the middle of the stack at 5000 K, held it at 3200 K for 4.5 ps, cooled it to 1400 K in 9 ps and then to 100 K, and relaxed it. r²SCAN at 500 eV (PAW, Γ point, dipole correction) then relaxed it for up to 12 steps, towards 0.12 eV/Å. Atoms tagged 0 stayed where the potentials put them, and those tagged 2 moved as one body. The undoped stacks' and crystalline oxides' values were calculated beforehand in the DFT code, with the same PAW files. A threshold shift is the vacuum step of a blank, which is the same stack with a layer of HfO₂, less this stack's. In trials with P alone, no chain of bonds joined the silica to the hafnia in 3 of 16 cells. The shift of such a cell is that of two separate faces with the oxide between them, and not of a bonded gate stack.", "check_against_measurements": "This method missed its check: for six elements, differences between mean shifts were 0.32 V off, where 0.25 was allowed and predicting no change gives 0.44. That supports a large change's direction, and not its size. The other quantities are unchecked. No measured shift was compared for P. No measured shift was compared for W.", "limits": "There is no silicon channel, gate metal or fixed charge, and the layer was put at the interface by hand. The potentials have no explicit long-range electrostatics. PET-MAD's energies favour large dipoles more than r²SCAN's do, so it probably exaggerates differences between layers. The slab's free faces can set its gap. The melt's height is fixed by an assumed volume for each oxide, which the added thickness mostly repeats.", "note": "This is one small glass. Its step scatters from glass to glass by 0.6 to 1.2 V, depending on the layer, so only the mean of many is a prediction. A state's shares are as the DFT code divides it among the atoms, and another division would give other shares.", "zero_of_the_shifts": "The blank only adds HfO₂ to HfO₂, which should shift nothing, yet its vacuum step lies 0.26 ± 0.05 V from that of the stack with no layer, for an unknown cause. So the zero of these shifts is unsure by about that much, and those from the blank were mostly more negative than the measured ones.", "threshold_shift_of_all_cells_V": {"mean": -0.335, "standard_error": 0.097, "cells": 124, "mean_from_the_stack_with_no_layer": -0.058}, "r2SCAN": {"vacuum_step_hafnia_less_silica_eV": -1.767, "slab_gap_eV": 3.166, "highest_filled_state_shares": {"Si": 0.01, "O": 0.95, "Hf": 0.0, "P": 0.04, "W": 0.01}, "lowest_empty_state_shares": {"Si": 0.02, "O": 0.37, "Hf": 0.03, "P": 0.01, "W": 0.58}, "threshold_shift_V": -0.017, "largest_force_left_eV_per_angstrom": 0.063, "dopants": {"P": {"effective_coordination_number": 3.9, "oxygen_bond_angstrom": 1.546, "share_of_its_oxygens_on_Si": 0.31, "share_of_its_oxygens_on_Hf": 0.25}, "W": {"effective_coordination_number": 4.4, "oxygen_bond_angstrom": 1.83, "share_of_its_oxygens_on_Si": 0.21, "share_of_its_oxygens_on_Hf": 0.26}}, "Si_O_Si_bridges": 43, "oxygens_on_one_Si": 10, "O_O_bonds": 0}, "structure_from_the_learned_potentials": {"cell_angstrom": [10.5, 10.5, 31.0], "elements": "Si Si Si O O Si O Si O O O O O Si O Si O Si O O O Si O O Si O O O O O Si Si Si O Si Si O Si O O O O Si O Si O O O O O Si Si O O O Si Si O O O Si O O Si O O O O O O O O O O Hf O Hf Hf Hf O O Hf O O O O O O Hf Hf O Hf Hf O O Hf Hf O O Hf Hf Hf O O O Hf O Hf O Hf Hf O O O O O Hf O O Hf O O O O O O O O O O Hf O O O O O Hf O O Hf O O O Hf P O O O O O O O O O O P O O O W W O P O O O W O O O O W O P", "tags": "011111111000010101011101111100100011001111100111110000000001000010010111211122221121122112212122121221212111221211121122111121211211222121222221111111111111111111111111111111", "positions_angstrom": [[6.223, 4.49, 6.772], [5.81, 4.389, 9.759], [8.16, 2.626, 10.656], [3.616, 2.341, 12.896], [6.399, 7.05, 16.768], [2.668, 5.295, 10.039], [2.522, 6.789, 9.37], [9.569, 7.913, 11.549], [2.845, 9.653, 15.484], [4.187, 0.811, 6.121], [7.568, 8.087, 6.223], [6.368, 3.982, 8.3], [7.666, 4.291, 6.024], [6.814, 6.09, 15.504], [9.73, 7.758, 7.704], [4.352, 1.018, 12.296], [4.166, 2.169, 8.316], [7.202, 0.446, 12.371], [9.373, 4.705, 7.958], [3.277, 4.866, 13.887], [3.83, 10.089, 12.896], [2.795, 8.884, 12.642], [4.89, 8.663, 6.576], [0.511, 7.388, 11.048], [7.238, 8.002, 13.042], [8.574, 7.413, 10.345], [6.413, 7.844, 11.621], [6.969, 10.299, 10.908], [3.679, 10.112, 8.415], [10.27, 10.38, 7.432], [7.496, 0.17, 9.436], [9.988, 9.17, 8.446], [6.169, 7.696, 7.032], [6.127, 0.39, 8.597], [6.948, 7.306, 10.151], [3.11, 3.235, 14.14], [9.416, 6.224, 5.675], [9.2, 7.764, 6.169], [9.436, 3.588, 10.289], [1.278, 4.587, 9.585], [4.838, 4.786, 18.045], [1.546, 2.803, 14.324], [1.688, 8.004, 10.073], [8.571, 9.499, 9.123], [10.389, 3.931, 8.971], [6.435, 5.796, 10.169], [8.252, 1.585, 9.412], [6.648, 3.319, 10.703], [2.633, 5.522, 11.653], [7.378, 9.628, 13.346], [9.216, 4.729, 6.328], [3.746, 9.859, 6.795], [6.428, 7.874, 8.656], [5.076, 3.48, 6.166], [2.205, 9.547, 6.254], [0.645, 10.102, 6.099], [0.906, 2.618, 6.429], [0.977, 9.071, 9.066], [0.717, 1.18, 5.627], [4.145, 4.582, 9.79], [3.995, 2.358, 6.695], [5.842, 6.102, 6.734], [2.51, 2.918, 6.303], [4.596, 0.791, 9.078], [4.345, 0.99, 10.662], [0.59, 2.769, 8.049], [10.373, 3.712, 5.752], [2.737, 8.748, 11.037], [10.183, 8.895, 5.403], [6.585, 7.061, 14.192], [5.856, 1.18, 12.847], [3.143, 7.374, 13.264], [9.767, 4.636, 23.774], [1.274, 9.766, 17.968], [7.948, 4.74, 20.308], [3.033, 6.108, 19.829], [1.018, 0.501, 24.067], [6.267, 8.409, 25.164], [2.763, 3.162, 25.167], [6.267, 9.883, 23.775], [4.508, 3.175, 21.791], [9.623, 2.241, 21.503], [6.266, 1.91, 23.582], [0.934, 1.356, 21.956], [4.486, 8.553, 21.605], [4.515, 1.866, 25.54], [1.017, 1.871, 25.54], [4.366, 0.688, 21.788], [6.263, 2.11, 21.481], [9.766, 3.164, 25.167], [2.768, 9.886, 23.781], [9.9, 7.747, 21.474], [6.264, 3.161, 25.166], [10.397, 6.763, 19.909], [1.017, 7.119, 25.54], [9.77, 8.414, 25.168], [4.48, 9.936, 20.093], [2.767, 1.913, 23.581], [8.029, 8.638, 20.916], [4.516, 0.499, 24.066], [4.514, 5.747, 24.06], [5.162, 6.804, 18.174], [6.27, 7.159, 23.578], [4.57, 5.963, 21.913], [8.012, 1.866, 25.538], [8.121, 10.457, 19.797], [6.174, 6.031, 19.905], [2.763, 1.987, 21.482], [8.018, 7.116, 25.533], [1.016, 5.752, 24.064], [6.264, 7.449, 21.354], [1.013, 4.313, 25.593], [9.226, 1.522, 19.722], [9.961, 4.04, 20.598], [2.519, 3.583, 20.298], [4.515, 4.307, 25.588], [1.074, 5.109, 19.91], [1.241, 5.87, 21.936], [9.773, 1.915, 23.583], [2.767, 8.411, 25.166], [2.481, 8.708, 19.792], [6.275, 3.557, 20.043], [6.133, 1.558, 16.001], [7.9, 3.323, 21.848], [8.015, 4.308, 25.589], [8.044, 0.751, 21.86], [9.769, 9.886, 23.78], [5.634, 8.4, 19.427], [2.311, 0.542, 19.925], [6.266, 4.633, 23.774], [2.697, 7.357, 21.526], [8.556, 5.313, 18.416], [4.518, 7.114, 25.533], [2.765, 7.163, 23.58], [9.777, 7.165, 23.581], [8.355, 5.665, 15.688], [8.015, 5.748, 24.062], [1.127, 8.513, 21.999], [2.763, 4.635, 23.778], [8.016, 0.497, 24.067], [4.519, 9.556, 25.591], [8.015, 9.558, 25.592], [1.019, 9.561, 25.597], [4.438, 4.583, 20.335], [0.4, 10.463, 12.584], [1.013, 5.993, 13.606], [5.931, 4.731, 15.646], [3.464, 7.476, 17.217], [7.708, 0.411, 17.753], [10.458, 6.858, 16.841], [8.778, 7.445, 12.873], [8.008, 6.149, 21.801], [7.221, 2.963, 17.469], [8.671, 1.609, 15.786], [0.854, 1.426, 16.524], [1.399, 9.823, 19.544], [6.199, 0.565, 20.042], [10.294, 0.696, 13.843], [9.785, 9.575, 11.843], [5.27, 3.236, 16.832], [9.723, 5.33, 17.001], [10.113, 3.796, 15.784], [2.392, 5.956, 13.136], [1.094, 0.867, 11.665], [4.533, 2.344, 18.112], [3.923, 2.983, 15.539], [0.042, 2.118, 15.227], [0.611, 4.591, 18.041], [10.478, 9.664, 20.048], [8.25, 1.711, 12.049], [4.116, 10.101, 17.956], [2.879, 9.174, 17.106], [1.316, 9.328, 13.214], [7.489, 1.573, 16.775]]}, "structure_after_r2SCAN": {"cell_angstrom": [10.5, 10.5, 31.0], "elements": "Si Si Si O O Si O Si O O O O O Si O Si O Si O O O Si O O Si O O O O O Si Si Si O Si Si O Si O O O O Si O Si O O O O O Si Si O O O Si Si O O O Si O O Si O O O O O O O O O O Hf O Hf Hf Hf O O Hf O O O O O O Hf Hf O Hf Hf O O Hf Hf O O Hf Hf Hf O O O Hf O Hf O Hf Hf O O O O O Hf O O Hf O O O O O O O O O O Hf O O O O O Hf O O Hf O O O Hf P O O O O O O O O O O P O O O W W O P O O O W O O O O W O P", "tags": "011111111000010101011101111100100011001111100111110000000001000010010111211122221121122112212122121221212111221211121122111121211211222121222221111111111111111111111111111111", "positions_angstrom": [[6.223, 4.49, 6.772], [5.81, 4.394, 9.756], [8.166, 2.654, 10.635], [3.611, 2.288, 12.894], [6.417, 7.16, 16.515], [2.672, 5.293, 9.98], [2.513, 6.766, 9.271], [9.585, 7.881, 11.492], [2.93, 10.479, 15.116], [4.187, 0.811, 6.121], [7.568, 8.087, 6.223], [6.368, 3.982, 8.3], [7.666, 4.291, 6.024], [6.724, 6.184, 15.247], [9.73, 7.758, 7.704], [4.383, 0.996, 12.279], [4.166, 2.169, 8.316], [7.232, 0.521, 12.36], [9.373, 4.705, 7.958], [3.218, 4.842, 13.787], [3.929, 10.01, 12.791], [2.839, 8.853, 12.553], [4.89, 8.663, 6.576], [0.528, 7.345, 11.0], [7.232, 8.092, 12.928], [8.601, 7.354, 10.29], [6.437, 7.961, 11.5], [6.999, 10.389, 10.901], [3.679, 10.112, 8.415], [10.27, 10.38, 7.432], [7.51, 0.198, 9.417], [9.988, 9.17, 8.446], [6.169, 7.696, 7.032], [6.127, 0.39, 8.597], [6.969, 7.296, 10.104], [3.022, 3.22, 14.059], [9.416, 6.224, 5.675], [9.2, 7.764, 6.169], [9.447, 3.609, 10.291], [1.277, 4.58, 9.573], [4.77, 5.134, 17.691], [1.471, 2.774, 14.172], [1.693, 7.964, 10.014], [8.571, 9.499, 9.123], [10.389, 3.931, 8.971], [6.423, 5.8, 10.187], [8.269, 1.614, 9.388], [6.65, 3.323, 10.692], [2.624, 5.576, 11.584], [7.415, 9.689, 13.306], [9.216, 4.729, 6.328], [3.746, 9.859, 6.795], [6.428, 7.874, 8.656], [5.076, 3.48, 6.166], [2.205, 9.547, 6.254], [0.645, 10.102, 6.099], [0.906, 2.618, 6.429], [0.977, 9.071, 9.066], [0.717, 1.18, 5.627], [4.148, 4.582, 9.766], [3.995, 2.358, 6.695], [5.842, 6.102, 6.734], [2.51, 2.918, 6.303], [4.596, 0.791, 9.078], [4.359, 1.01, 10.653], [0.59, 2.769, 8.049], [10.373, 3.712, 5.752], [2.778, 8.674, 10.961], [10.183, 8.895, 5.403], [6.434, 7.155, 13.972], [5.873, 1.221, 12.843], [3.14, 7.359, 13.235], [9.838, 5.033, 23.309], [1.397, 10.118, 17.536], [8.019, 5.119, 19.884], [3.137, 6.518, 19.321], [1.089, 0.898, 23.602], [6.338, 8.806, 24.699], [2.834, 3.56, 24.701], [6.338, 10.28, 23.31], [4.578, 3.527, 21.334], [9.708, 2.602, 21.019], [6.337, 2.308, 23.116], [1.006, 1.72, 21.503], [4.578, 8.936, 21.187], [4.586, 2.263, 25.074], [1.088, 2.268, 25.074], [4.435, 1.071, 21.352], [6.347, 2.495, 21.027], [9.837, 3.562, 24.701], [2.839, 10.283, 23.316], [10.024, 8.11, 21.015], [6.334, 3.559, 24.701], [10.434, 7.135, 19.415], [1.088, 7.516, 25.075], [9.841, 8.811, 24.703], [4.569, 10.332, 19.681], [2.838, 2.31, 23.116], [8.112, 8.993, 20.487], [4.587, 0.896, 23.601], [4.585, 6.145, 23.594], [5.057, 7.172, 17.821], [6.341, 7.557, 23.112], [4.598, 6.334, 21.46], [8.083, 2.264, 25.072], [8.198, 10.784, 19.368], [6.221, 6.408, 19.474], [2.826, 2.368, 21.022], [8.088, 7.513, 25.068], [1.087, 6.15, 23.598], [6.351, 7.829, 20.898], [1.084, 4.71, 25.128], [9.308, 1.845, 19.257], [10.048, 4.401, 20.105], [2.526, 4.014, 19.93], [4.586, 4.704, 25.122], [1.113, 5.497, 19.395], [1.274, 6.302, 21.443], [9.844, 2.312, 23.118], [2.838, 8.809, 24.701], [2.59, 9.068, 19.346], [6.364, 3.956, 19.627], [5.915, 1.709, 15.807], [8.002, 3.694, 21.398], [8.086, 4.706, 25.124], [8.136, 1.128, 21.414], [9.84, 10.283, 23.314], [5.675, 8.779, 18.985], [2.376, 0.9, 19.499], [6.337, 5.03, 23.309], [2.803, 7.734, 21.064], [8.594, 5.559, 17.966], [4.589, 7.511, 25.068], [2.836, 7.56, 23.114], [9.848, 7.562, 23.115], [8.248, 5.702, 15.27], [8.086, 6.145, 23.597], [1.235, 8.912, 21.525], [2.834, 5.032, 23.313], [8.087, 0.895, 23.601], [4.59, 9.953, 25.126], [8.086, 9.955, 25.127], [1.09, 9.958, 25.131], [4.489, 4.924, 19.884], [0.436, 10.431, 12.496], [0.985, 6.008, 13.534], [5.799, 4.842, 15.388], [3.597, 8.046, 16.611], [7.714, 0.621, 17.345], [10.23, 7.202, 16.293], [8.751, 7.474, 12.812], [8.077, 6.528, 21.363], [7.152, 3.146, 17.121], [8.404, 1.829, 15.273], [0.42, 1.652, 16.428], [1.496, 10.167, 19.112], [6.292, 0.931, 19.634], [10.289, 0.649, 13.728], [9.831, 9.538, 11.756], [5.182, 3.47, 16.652], [9.699, 5.606, 16.522], [10.017, 3.963, 15.38], [2.366, 5.962, 13.067], [1.146, 0.819, 11.574], [4.526, 2.759, 18.112], [3.744, 3.085, 15.528], [-0.149, 2.242, 14.965], [0.701, 5.013, 17.502], [10.567, 9.992, 19.579], [8.283, 1.777, 12.047], [4.236, 10.62, 17.581], [3.024, 9.757, 16.644], [1.368, 9.307, 13.138], [7.348, 1.764, 16.396]]}, "run_times": ["melt and quench of 2 cells with the learned potential PET-MAD, 64 runs (174 atoms): 2,220 to 6,675 s each on 4 vCPUs (AMD EPYC, Intel Xeon).", "r²SCAN relaxation, 128 runs (174 atoms): 137 to 687 s each on 16 vCPUs (AMD EPYC, Intel Xeon).", "HSE06 single point, 4 runs (174 atoms): 412 to 804 s each on 16 vCPUs (AMD EPYC, Intel Xeon)."]}